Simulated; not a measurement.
{"fragment": "I", "formula": "I", "covered_by": "CH3*, 6 in the cell, or 3.8 a nm²", "face": "PtSi(011)", "about": "Part of a network of reactions for the thermal atomic layer deposition of PtSi on itself. The slab was cut from the crystal at rev-vdW-DF2's lattice (a = 5.657, b = 3.626, c = 5.967 Å), and is 8.2 Å thick, with its lowest 50% of atoms held and Si outermost. In rev-vdW-DF2 it had the lowest surface energy of 37 endings of 9 low-index faces that aren't polar, each in its smallest cell, at chemical potentials midway between those of the film's equilibria with its two neighbouring solids. In rev-vdW-DF2's tests of this slab with Cl, CO and an adatom, a finer k-mesh than the energies' moved an energy of adsorption by up to 0.02 eV (1.4%), and more held layers by 0.11 eV (9.7%), where the percentages are of those energies' mean size.", "method": "Plane-wave PAW DFT in our DFT code. rev-vdW-DF2 made the structures and vibrations, from starts that learned potentials proposed, and r²SCAN+rVV10, optB88-vdW and RPBE are single points on those structures. optB88-vdW is close kin to rev-vdW-DF2, so their agreement shows little. RPBE has no dispersion, so it binds large fragments too weakly, to the slab and to each other. A star marks what is adsorbed. Energies are electronic, with no zero-point energy unless they say so. PET-MAD ran with D3 dispersion. The slab is Pt48Si48, with its lowest 48 atoms held, in a cell of 1.58 nm² by 25 Å, with a dipole correction. Its k-mesh is 2×2 shifted for structures and 2×2 shifted for energies, which are extrapolated from a Gaussian smearing of 0.2 eV. Each energy had a search for lower electronic states. rev-vdW-DF2's also tested for a magnet, and the other methods have spin only where it found one. In a bond or a structure the slab's atoms are marked (s) and the layer's (l), and z is from the slab's highest atom under the layer alone. Atoms count as bonded within 1.22 times the sum of their covalent radii plus 0.1 Å, and hollows of different stacking aren't told apart. Wavenumbers are with the slab held still, so by the reduced mass the stretch of a bond to one of its atoms is too low, by up to about half where that atom is much the lighter. The layer is held still too, so the stretch of a heavy atom's bond to one of its light atoms can be several times too low. The layer's copies are spectators, and whatever the equation names is added to them. Every structure has that same count, which stay whole on the slab but are arranged anew, and its energy is taken against the layer alone, as its own search arranged it, which needn't be the lowest way. What is added can squeeze the spectators into the rest of a small cell, which can cost more than on a wide face at this coverage. Only a metal atom that is added, bare or in a complex, may bond to spectators, and not if one of its ligands is their like. Any other bond to one counts as another species, and so as another step. Whether such a layer would form, or last at a process's temperature, isn't tested here.", "the_layer_alone_in_rev-vdW-DF2": {"copies_by_their_bonds": {"C to 1 Si": 6}}, "known_errors": ["Against 9 binding energies of H, O and small molecules on Ru, Rh and Ir, derived from measurements, the mean absolute error was 0.33 eV (29% of the mean size) in rev-vdW-DF2, 0.49 (43%) in r²SCAN+rVV10, 0.33 (29%) in optB88-vdW and 0.29 (25%) in RPBE. In rev-vdW-DF2, all of them were too strong. RPBE's error is mostly that of NH₃ and two alkanes, which it binds too weakly or not at all. In rev-vdW-DF2, 7 differences between them of over 0.2 eV (0.61 on average) were 25% off, and 100% had the right sign. So rev-vdW-DF2 missed our pass mark (0.2 eV and 25%, with differences under 50% off and 85% right in sign). Trends between faces are barely tested. No measured case had a halogen, a precursor or a large ligand, or was on Mo or a compound.", "That check is of clean faces. Among spectators only two values were checked, water's binding among O on Ru and CO's barrier to burning among O on Rh (with 0.44 of a layer, against the measured 0.5), and the mean absolute error was 0.18 eV (20% of the mean size) in rev-vdW-DF2, 0.33 (37%) in r²SCAN+rVV10, 0.18 (21%) in optB88-vdW and 0.27 (30%) in RPBE. These are too few for a pass.", "A lower arrangement may exist. A fragment that is no step's reactant has seldom had such a start.", "Of 161 random states and tops on covered faces, a search twice as long from another seed found one lower by over 0.1 eV for 29 (18%), by 1.12 eV at most, and only a higher one for 25. It found one for 1 of the 2 that had none.", "In 14 random cases with no spin in the narrower cells, VASP's r²SCAN+rVV10 gave the saddles' heights over their two ends within 0.008 eV of this program's on average (1.0% of their mean size), and 0.04 eV at worst."], "search": "The learned potential PET-MAD relaxed 60 starts, and then 32 changes to the lowest. Another learned potential relaxed the lowest again. DFT relaxed 4 of the proposed structures.", "reaction": "I(g) → I*", "its_energy_eV": {"covered": {"rev-vdW-DF2": -2.83, "r²SCAN+rVV10": -2.98, "optB88-vdW": -2.84, "RPBE": -2.33, "range": "0.65 eV, 24% of their mean size (0.15 eV without RPBE)", "signs": "agree"}, "clean": {"rev-vdW-DF2": -2.73, "r²SCAN+rVV10": -2.89, "optB88-vdW": -2.72, "RPBE": -2.31}}, "rise_from_the_clean_face_eV": {"rev-vdW-DF2": -0.1, "r²SCAN+rVV10": -0.1, "optB88-vdW": -0.12, "RPBE": -0.02, "range": "0.10 eV, of values near zero (0.02 eV without RPBE)", "signs": "too near zero to tell"}, "in_rev-vdW-DF2": {"bonded": "I to 1 Si", "bonded_on_the_clean_face": "I to 1 Si", "bonds_to_the_slab_Å": {"I1–Si(s)": [2.52]}, "bader_charge_e": -0.45, "work_function_eV": {"the_layer_alone": 4.23, "with_it": 4.37}, "to_the_nearest_spectators_Å": ["I1–H(l) 3.10", "I1–H(l) 3.13", "I1–H(l) 4.02"], "structure_Å": "I1 0.00 0.00 2.36; Si(s) 0.64 -0.34 -0.06; H(l) 0.00 -3.10 2.33; H(l) 2.72 1.56 2.34; H(l) -1.08 3.86 2.04"}, "run_times": ["a search for a fragment's layers with the learned potential PET-MAD (176 atoms): 6,573 s on 16 vCPUs (AMD EPYC).", "anneals by molecular dynamics, and relaxations with a learned potential, and not DFT (120 atoms): 118 s on one shared H100.", "relaxations with a learned potential, and not DFT, 2 runs (120 to 121 atoms): 1 s each on one shared H100.", "rev-vdW-DF2 relaxation of a slab in our DFT code, 8 runs (120 to 121 atoms): 216 to 482 s each on 16 vCPUs (AMD EPYC, Intel Xeon).", "rev-vdW-DF2 single point on a slab in our DFT code, with a search for lower electronic states, 3 runs (120 to 121 atoms): 105 to 474 s each on 16 vCPUs (AMD EPYC, Intel Xeon).", "a search for a fragment's poses with the learned potential PET-MAD (97 atoms): 67 s on 16 vCPUs (AMD EPYC).", "a search for a fragment's poses among spectators with the learned potential PET-MAD (121 atoms): 297 s on 16 vCPUs (AMD EPYC).", "r²SCAN+rVV10 single point on a slab in our DFT code, with a search for lower electronic states, 2 runs (120 to 121 atoms): 198 to 239 s each on 16 vCPUs (AMD EPYC).", "optB88-vdW single point on a slab in our DFT code, with a search for lower electronic states, 2 runs (120 to 121 atoms): 70 to 101 s each on 16 vCPUs (AMD EPYC, Intel Xeon).", "RPBE single point on a slab in our DFT code, with a search for lower electronic states, 2 runs (120 to 121 atoms): 45 to 61 s each on 16 vCPUs (AMD EPYC, Intel Xeon).", "rev-vdW-DF2 force constants of an adsorbate by finite differences in our DFT code (121 atoms): 152 s on 16 vCPUs (AMD EPYC)."]}